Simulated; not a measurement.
{"formula": "Cd3ZnTe4", "space_group": "I-42m", "property": "Seebeck coefficient against doping and temperature", "of": {"carriers": "electrons"}, "method": {"name": "Boltzmann equation at a constant relaxation time, on r²SCAN's bands with spin–orbit coupling and without rVV10", "program": "The DFT code and BoltzTraP2 26.3.1"}, "notes": ["BoltzTraP2 interpolated the bands from 126 k-points that symmetry leaves distinct, and misses further points near the edges by about 1 meV.", "Each mass is that of one parabolic band with as many electrons and the same conductivity or Seebeck coefficient.", "The values without an axis are for grains of all orientations side by side.", "While one sign of carrier conducts, the coefficient depends on how the relaxation time changes with energy, and not on its length. The second set of values has scattering in proportion to the density of states, which in doped crystals missed measurements by more, nearly always falling short, and sometimes had the wrong sign.", "The highest power factor is sought among the dopings of 10¹⁷ to 10²¹ per cm³ that give the coefficient the carriers' own sign, and leave the Fermi level within 0.5 eV of the gap.", "Doping only moves the Fermi level in the static crystal's bands, which is crude at 10²¹ per cm³. Phonon drag and polarons are left out, and whether the crystal can be so doped or so heated isn't calculated.", "The remaining notes are on the crystal's structure and ground state.", "The gap in r²SCAN+rVV10 is typically 20 to 30% too narrow, by our tests.", "With spin–orbit coupling a gap in r²SCAN+rVV10 is usually too narrow, so it needn't be nearer the real one than the gap without."], "caution": "Some of these results are doubtful; see the notes after them.", "structure": {"cell": {"a": 6.409, "c": 12.79}, "sites": [["Cd", "2a", 0, 0, 0], ["Cd", "4d", 0, 0.5, 0.25], ["Zn", "2b", 0, 0, 0.5], ["Te", "8i", 0.2377, 0.2377, 0.3803]], "relaxed_in": "r²SCAN+rVV10", "starting_structure": "a calculated one from the Alexandria database"}, "values": {"net_doping_per_cm3": [1e+18, 1e+19, 1e+20, 1e+21], "seebeck_coefficient_microvolt_per_K": {"300 K": [-200, -65, null, null], "600 K": [-290, -122, null, null], "900 K": [-348, -169, null, null]}, "seebeck_coefficient_with_scattering_by_density_of_states_microvolt_per_K": {"300 K": [-150, -31, null, null], "600 K": [-230, -69, null, null], "900 K": [-281, -105, null, null]}, "seebeck_coefficient_by_axis_microvolt_per_K": {"a": {"300 K": [-200, -65, null, null], "600 K": [-290, -122, null, null], "900 K": [-348, -169, null, null]}, "c": {"300 K": [-200, -65, null, null], "600 K": [-290, -122, null, null], "900 K": [-348, -169, null, null]}}, "conductivity_over_relaxation_time_1e18_per_ohm_m_s": {"300 K": [0.27, 2.3, null, null], "600 K": [0.24, 2.2, null, null], "900 K": [0.22, 2.0, null, null]}, "conductivity_over_relaxation_time_by_axis_1e18_per_ohm_m_s": {"a": {"300 K": [0.27, 2.3, null, null], "600 K": [0.24, 2.2, null, null], "900 K": [0.22, 2.0, null, null]}, "c": {"300 K": [0.26, 2.3, null, null], "600 K": [0.24, 2.1, null, null], "900 K": [0.22, 2.0, null, null]}}, "undoped_seebeck_coefficient_microvolt_per_K": {"600 K": -614, "900 K": -399}, "undoped_seebeck_coefficient_with_scattering_by_density_of_states_microvolt_per_K": {"600 K": -896, "900 K": -596}, "undoped_seebeck_coefficient_by_axis_microvolt_per_K": {"a": {"600 K": -618, "900 K": -403}, "c": {"600 K": -604, "900 K": -393}}, "undoped_conductivity_over_relaxation_time_1e18_per_ohm_m_s": {"600 K": 9.8e-05, "900 K": 0.0057}, "undoped_conductivity_over_relaxation_time_by_axis_1e18_per_ohm_m_s": {"a": {"600 K": 9.8e-05, "900 K": 0.0058}, "c": {"600 K": 9.7e-05, "900 K": 0.0057}}, "undoped_carriers_of_each_sign_per_cm3": {"600 K": 330000000000000.0, "900 K": 2.2e+16}, "fermi_level_above_the_conduction_band_bottom_eV": {"300 K": [0.02, 0.16, null, null], "600 K": [-0.04, 0.14, null, null], "900 K": [-0.11, 0.1, null, null]}, "conductivity_mass_in_electron_masses": {"300 K": [0.1, 0.12, null, null], "600 K": [0.12, 0.13, null, null], "900 K": [0.13, 0.14, null, null]}, "seebeck_mass_in_electron_masses": {"300 K": [0.096, 0.1, null, null], "600 K": [0.1, 0.11, null, null], "900 K": [0.11, 0.11, null, null]}, "highest_power_factor_over_relaxation_time_1e10_W_per_m_K2_s": {"300 K": 1.2, "600 K": 3.2, "900 K": 5.9}, "doping_at_that_power_factor_per_cm3": {"300 K": 3e+18, "600 K": 8e+18, "900 K": 2e+19}, "seebeck_coefficient_at_that_power_factor_microvolt_per_K": {"300 K": -133, "600 K": -136, "900 K": -133}, "gap_of_these_bands_eV": 1.07}, "ground_state": {"method": "r²SCAN+rVV10", "program": "dft", "energy_above_hull_meV_per_atom": 4, "magnetic_order": "none"}, "notes_on_the_results": {"notes": ["The bands have a gap of 1.07 eV, against a gap of 1.34 eV without spin–orbit coupling.", "Within 0.3 eV of their bottom, the conduction bands have minima at Γ (one valley).", "The undoped values hang on the gap, and the coefficient above all on the assumption that electrons and holes have the same relaxation time. At 600 and 900 K they hold only for a perfect crystal, since a real one's defects can outnumber so few carriers. At 600 K the coefficient can be tens of μV/K off, since the sums count no state over 18 kT from the Fermi level. At 300 K the gap is too wide for the sums to give them.", "A null Seebeck coefficient at one doping is where the Fermi level would lie over 0.5 eV beyond the gap, which wasn't calculated."], "on_the_method": {"known_error": "In our only tests with gaps over 1 eV in r²SCAN, on three oxides and TiCoSb, whose gaps reach 2.2 eV, it fell short of all 14 measured coefficients, typically by a third."}}, "run_times": {"this_property": ["r²SCAN single point, 2 runs (8 atoms): 5 s (32 k-points) and 12 s (147 k-points) on 4 vCPUs (Intel Xeon).", "r²SCAN single point with band energies, 2 runs (8 atoms, 32 k-points): 6 s (bands at 3 k-points) and 19 s (bands at 39 k-points) on 4 vCPUs.", "r²SCAN+SOC single point with band energies (8 atoms, 32 k-points, bands at 20 k-points): 12 s on 16 vCPUs (AMD EPYC).", "r²SCAN+SOC single point with band energies, 3 runs (8 atoms, 32 k-points): from 27 s (bands at 17 k-points) to 3.0 min (bands at 47 k-points) on 4 vCPUs, summing to 5.2 min.", "BoltzTraP2, band interpolation and Boltzmann transport (8 atoms, 10 bands, 126 irreducible k-points): 7 s on 4 vCPUs (AMD EPYC).", "BoltzTraP2, band interpolation and search for valleys (8 atoms, 10 bands, 126 irreducible k-points): 9 s on 4 vCPUs (Intel Xeon).", "Together these used 28 vCPU-minutes."]}}